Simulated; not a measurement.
{"formula": "C9H18N4O6", "space_group": "P1", "property": "spin–orbit splittings at the band edges", "method": {"name": "r²SCAN with spin–orbit coupling", "program": "dft", "known_error": "In our tests on 11 semiconductors with no atom heavier than tellurium, r²SCAN's split-off energies were typically 5% under the measured ones (in Carrier and Wei, arXiv:cond-mat/0403409), while its gaps are usually too narrow, and its spin splittings have had only one test against measurement (Sakano et al., arXiv:1205.3005)."}, "notes": ["The bands, and so the gap, were made self-consistent with spin–orbit coupling, with no atom moved.", "Coordinates of k are in the reciprocal axes of the conventional cell.", "The remaining notes are on the crystal's structure and ground state.", "In a crystal of molecules, the gap in r²SCAN+rVV10 was typically 35 to 45% narrower than by G₀W₀ in our tests."], "values": {"r²SCAN_gap_without_the_coupling_eV": 5.06, "r²SCAN_gap_with_the_coupling_eV": 5.05, "valence_top_at": "near k = (−0.27, 0.1, 0.27)", "conduction_bottom_at": "near k = (0.22, 0.49, 0.49)", "valence_spin_splitting_meV": 5, "conduction_spin_splitting_meV": 0}, "structure": {"cell": {"a": 5.317, "b": 6.51, "c": 10.011, "alpha": 70.14, "beta": 76.62, "gamma": 72.2}, "sites": [["C", "1a", 0, 0, 0], ["C", "1a", 0.0124, 0.497, 0.4966], ["C", "1a", 0.0837, 0.8409, 0.906], ["C", "1a", 0.1708, 0.2041, 0.1261], ["C", "1a", 0.2392, 0.0317, 0.0435], ["C", "1a", 0.53, 0.7433, 0.4716], ["C", "1a", 0.7329, 0.5868, 0.5688], ["C", "1a", 0.7865, 0.2276, 0.3203], ["C", "1a", 0.8396, 0.8049, 0.8693], ["H", "1a", 0.0501, 0.3634, 0.0671], ["H", "1a", 0.1444, 0.0143, 0.3462], ["H", "1a", 0.1553, 0.1078, 0.7233], ["H", "1a", 0.2098, 0.6799, 0.9598], ["H", "1a", 0.2531, 0.8636, 0.6919], ["H", "1a", 0.3558, 0.2357, 0.135], ["H", "1a", 0.3504, 0.8701, 0.1064], ["H", "1a", 0.3768, 0.0901, 0.9475], ["H", "1a", 0.44, 0.929, 0.7779], ["H", "1a", 0.4362, 0.4569, 0.2805], ["H", "1a", 0.5103, 0.2333, 0.5], ["H", "1a", 0.6526, 0.4444, 0.6391], ["H", "1a", 0.6839, 0.467, 0.1319], ["H", "1a", 0.7531, 0.6758, 0.6397], ["H", "1a", 0.8164, 0.7076, 0.3231], ["H", "1a", 0.8257, 0.0577, 0.5316], ["H", "1a", 0.8667, 0.9321, 0.0949], ["H", "1a", 0.8834, 0.1634, 0.9406], ["O", "1a", 0.0644, 0.5705, 0.3606], ["O", "1a", 0.1763, 0.3576, 0.5753], ["O", "1a", 0.298, 0.8202, 0.5202], ["O", "1a", 0.61, 0.7937, 0.3339], ["O", "1a", 0.7381, 0.6493, 0.9513], ["O", "1a", 0.7532, 0.9446, 0.7562], ["N", "1a", 0.0337, 0.1317, 0.2708], ["N", "1a", 0.2423, 0.9398, 0.7692], ["N", "1a", 0.6188, 0.3842, 0.2345], ["N", "1a", 0.6997, 0.1592, 0.4607]], "relaxed_in": "r²SCAN+rVV10", "starting_structure": "a measured one from the Crystallography Open Database"}, "ground_state": {"method": "r²SCAN+rVV10", "program": "dft", "energy_above_hull_meV_per_atom": 102, "magnetic_order": "none"}, "notes_on_the_results": {"notes": ["Without the coupling, neither edge is a threefold level that lies clear of the other bands, so no split-off energy is given.", "Spins at the valence edge: the band's two branches lie 4.9 meV apart. The edge is a valley away from the k-points at which time reversal makes them meet, so it has no linear coefficient.", "Spins at the conduction edge: the band's two branches lie within 1 meV of each other. The edge is a valley away from the k-points at which time reversal makes them meet, so it has no linear coefficient.", "The remaining notes are on the crystal's structure and ground state.", "Its volume ends 5% smaller and its cell's b ends 6% shorter than in the measured structure from which it began. The calculation leaves out thermal and zero-point expansion."]}, "run_times": {"this_property": ["r²SCAN single point, 2 runs (37 atoms): 7 s (32 k-points) and 20 s (144 k-points) on 16 vCPUs (AMD EPYC).", "r²SCAN single point with band energies, 3 runs (37 atoms, 32 k-points): from 10 s (bands at 15 k-points) to 20 s (bands at 130 k-points) on 16 vCPUs (AMD EPYC), summing to 44 s.", "r²SCAN+SOC single point with band energies (37 atoms, 32 k-points, with a search for the band edges over many further k-points): 63 s on 16 vCPUs (AMD EPYC).", "Together these used 36 vCPU-minutes."]}}